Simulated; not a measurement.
{"formula": "ScRhAu2", "space_group": "P4/mmm", "property": "plasma frequency and Fermi velocity", "method": {"name": "r²SCAN", "program": "The DFT code and BoltzTraP2 26.3.1", "known_error": "In our tests on 28 metals, its plasma frequencies missed the measured ones by 13% in the median and were mostly too high, most of all in the magnets Fe and FeSn, at 1.7 and 2.6 times the measured."}, "notes": ["BoltzTraP2 interpolated the bands from 292 irreducible k-points. The sums over the Fermi surface are at 300 K, without spin–orbit coupling. The plasma frequency is Drude's, unscreened. All electrons are taken to have one mean free path λ, which isn't calculated. Correlations that make electrons heavier are left out."], "values": {"plasma_frequency_eV": 3.0, "rms_fermi_velocity_1e5_m_per_s": 5.67, "resistivity_times_mean_free_path_1e-16_ohm_m2": 35.0, "lowest_plasma_frequency_eV": 2.67, "highest_plasma_frequency_eV": 3.15, "resistivity_times_mean_free_path_along_best_axis_1e-16_ohm_m2": 30.5, "resistivity_times_mean_free_path_along_worst_axis_1e-16_ohm_m2": 49.8}, "structure": {"cell": {"a": 3.958, "c": 4.225}, "sites": [["Sc", "1a", 0, 0, 0], ["Rh", "1c", 0.5, 0.5, 0], ["Au", "2e", 0, 0.5, 0.5]], "relaxed_in": "r²SCAN", "starting_structure": "a calculated one from the Open Quantum Materials Database"}, "ground_state": {"method": "r²SCAN", "program": "dft", "energy_above_hull_meV_per_atom": 0, "magnetic_order": "none"}, "notes_on_the_results": {"notes": ["The plasma frequency is 3.15 eV in the ab plane and 2.67 along c, with a root mean square of 3.00. On their own k-mesh, these sums have 0.18 states per eV and atom at the Fermi level.", "The resistivity times λ is 30.5 × 10⁻¹⁶ Ω m² in the ab plane and 49.8 along c, with a harmonic mean of 35.0."]}, "run_times": {"this_property": ["r²SCAN single point with band energies, 3 runs (4 atoms, 640 k-points): from 11 s (bands at 120 k-points) to 20 s (bands at 320 k-points) on 4 vCPUs (AMD EPYC), summing to 43 s.", "BoltzTraP2, band interpolation and Boltzmann transport, 2 runs (4 atoms, 3 bands): 7 s (120 irreducible k-points) and 8 s (292 irreducible k-points) on 4 vCPUs (AMD EPYC).", "Together these used 3.9 vCPU-minutes."]}}